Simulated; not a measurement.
{"formula": "C8H16Ag2N8Pt", "space_group": "P-1", "property": "effective masses", "method": {"name": "r²SCAN+rVV10 without spin–orbit coupling or phonons, as the bare bands' conductivity masses, averaged over each edge's carriers at 300 K", "program": "The DFT code and BoltzTraP2 26.3.1", "known_error": "We have no test on crystals of molecules, whose masses depend strongly on the functional, and whose real carriers often hop as small polarons."}, "notes": ["A carrier's mass is the harmonic mean over directions.", "The distance to the next band is the least at one k-point, among the states within 0.1 eV of the edge.", "Spin–orbit coupling on its heavy atoms can change the masses markedly.", "Values are capped at 50 mₑ. A heavier mass is only rough, and the interpolation's noise can make it far too light.", "Coordinates of k are in the reciprocal axes of the conventional cell.", "The remaining notes are on the crystal's structure and ground state.", "In a crystal of molecules, the gap in r²SCAN+rVV10 was typically 35 to 45% narrower than by G₀W₀ in our tests.", "With spin–orbit coupling a gap in r²SCAN+rVV10 is usually too narrow, so it needn't be nearer the real one than the gap without."], "structure": {"cell": {"a": 6.264, "b": 6.914, "c": 8.803, "alpha": 88.63, "beta": 78.92, "gamma": 73.83}, "sites": [["Ag", "1a", 0, 0, 0], ["Ag", "1g", 0, 0.5, 0.5], ["Pt", "1d", 0.5, 0, 0], ["C", "2i", 0.093, 0.7192, 0.0879], ["C", "2i", 0.1599, 0.6632, 0.6053], ["C", "2i", 0.345, 0.9906, 0.3304], ["C", "2i", 0.4549, 0.1937, 0.7051], ["N", "2i", 0.1609, 0.561, 0.1375], ["N", "2i", 0.2503, 0.7506, 0.6709], ["N", "2i", 0.3864, 0.1414, 0.2142], ["N", "2i", 0.4274, 0.2543, 0.8705], ["H", "2i", 0.1883, 0.9564, 0.3203], ["H", "2i", 0.2471, 0.2619, 0.2166], ["H", "2i", 0.2687, 0.3468, 0.9095], ["H", "2i", 0.2996, 0.1583, 0.6924], ["H", "2i", 0.3242, 0.0503, 0.4476], ["H", "2i", 0.4616, 0.6648, 0.1204], ["H", "2i", 0.4775, 0.3169, 0.6301], ["H", "2i", 0.5118, 0.1969, 0.2411]], "relaxed_in": "r²SCAN+rVV10", "starting_structure": "a measured one from the Crystallography Open Database"}, "values": {"electron_mass_mₑ": 0.83, "electron_masses_by_direction_mₑ": {"at 4° from a": 0.32, "at 4° from the normal to the ac plane": 2.0, "normal to the ab plane": "over 50"}, "electron_density_of_states_mass_mₑ": 2.3, "effective_density_of_conduction_states_at_300_K_per_cm3": 8.7e+19, "conduction_bottom_at": "zone-boundary point k = (0, 0, 0.5)", "distance_to_the_next_conduction_band_eV": 0.23, "hole_mass_mₑ": 0.7, "hole_masses_by_direction_mₑ": {"along a": 0.23, "at 3° from the normal to the ac plane": 20, "normal to the ab plane": "over 50"}, "hole_density_of_states_mass_mₑ": 4.0, "effective_density_of_valence_states_at_300_K_per_cm3": 2e+20, "valence_top_at": "zone-boundary point k = (0, 0.5, 0)", "distance_to_the_next_valence_band_eV": 1.47}, "ground_state": {"method": "r²SCAN+rVV10", "program": "dft", "energy_above_hull_meV_per_atom": 204, "magnetic_order": "none"}, "notes_on_the_results": {"notes": ["Electrons, whose edge lies at the zone-boundary point k = (0, 0, 0.5): 0.32 mₑ at 4° from a, 2.01 at 4° from the normal to the ac plane and 140 normal to the ab plane, with a harmonic mean of 0.83. Their density-of-states mass, with all bands and valleys, is 2.29 mₑ. At the edge's own wavevector, the next band lies 0.41 eV higher. Among the states within 0.1 eV of the edge, that vertical distance falls to about 0.23 eV.", "Holes, whose edge lies at the zone-boundary point k = (0, 0.5, 0): 0.23 mₑ along a, 20.0 at 3° from the normal to the ac plane and 260 normal to the ab plane, with a harmonic mean of 0.70. Their density-of-states mass, with all bands and valleys, is 3.96 mₑ. At the edge's own wavevector, the next band lies 1.63 eV lower. Among the states within 0.1 eV of the edge, that vertical distance falls to about 1.47 eV."]}, "run_times": {"this_property": ["r²SCAN+rVV10 single point with band energies, 5 runs (35 atoms, 32 k-points): from 15 s (bands at 320 k-points) to 37 s (bands at 301 k-points) on 16 vCPUs, summing to 2.3 min.", "BoltzTraP2, band interpolation and Boltzmann transport (35 atoms, 3 bands, 608 irreducible k-points): 6 s on 4 vCPUs (AMD EPYC).", "Together these used 37 vCPU-minutes."]}}